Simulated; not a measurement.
{"title": "On bare wurtzite ZnO(10-10), one Zn atom takes 2 SCH₃", "sort": "removal by an acid", "process": "A model of a step in thermal atomic layer etching. Materials and reagents are varied systematically, so this pair needn't be a known or workable etch.", "surface": "bare wurtzite ZnO(10-10). The reacting atom is one of the top Zn atoms, chosen for its low coordination. It starts with 3 O as neighbours.", "notation": "Each energy is that of its equation's right side less the left, so it's negative where energy is released. What isn't in square brackets is a gas.", "series": [{"series": "On oxides, a metal atom takes 2 SCH₃", "what_changes": "the surface", "here": "bare wurtzite ZnO(10-10)"}, {"series": "On bare wurtzite ZnO(10-10), one Zn atom takes 2 of an anionic ligand", "what_changes": "the ligand", "here": "SCH₃"}, {"series": "On bare wurtzite ZnO(10-10), one Zn atom takes one SCH₃ after another", "what_changes": "their number", "here": 2}, {"series": "On oxides, a metal atom takes as many SCH₃ as its valence", "what_changes": "the surface", "here": "bare wurtzite ZnO(10-10)"}], "method": {"slab": "The slab was cut from the bulk crystal, with 4 bilayers, of which the lowest 2 are held. Its back is bare and relaxed. For this record DFT relaxed all but the 64 held atoms of the slab's 128 (Zn₆₄O₆₄), in a periodic cell of 12.23 by 12.23 Å at 116° (1.34 nm²) that is 30 Å high.", "dft": "Plane-wave PAW DFT in our DFT code, with a cutoff of 570 eV (around which the plane waves fade out), the Γ point alone, Gaussian smearing of 0.02 eV and a dipole correction. Each gas is one molecule in a box, at the same cutoff. Structures were converged on r²SCAN+rVV10's own forces, to 0.03 eV/Å unless a doubt says otherwise, by our optimiser, in which a learned potential only chooses the next point. Each energy is then a single point with a search for lower electronic states, magnetic ones included. The values in HSE06-D3(BJ), rev-vdW-DF2, RPBE and ωB97M-V are such single points on r²SCAN+rVV10's structures, and not those methods' own minima or saddles. RPBE has no dispersion term, so can put a state that dispersion binds, as it does a large adsorbed molecule, far too high.", "search": "Each changed surface was searched with the potential PET-MAD-S 1.6, learned from r²SCAN without spin, with D3(BJ) added, in 432 to 480 relaxations from random starts, short hot dynamics, ligands placed anew, hops of anions and hops of protons. Only forms in which every ligand is whole and bonded to the reacting atom, and no other metal atom has moved by over 1.6 Å, were counted. Those counts include a deeper search, from new starts and with more moves of anions, for the surface with 1 SCH₃ on its Zn atom and 1 H on its O atoms, the surface with 2 SCH₃ on its Zn atom and 2 H on its O atoms and the surface without its Zn atom and with 2 H in its place. The vacancy was also searched without the limit on moves, which gained 0.1 eV at most. Molecules' shapes and spins were searched with the learned potential OrbMol-v2. DFT relaxed the lowest one or few of each, and its own lowest is given. A lower form may exist.", "crystal": "The bulk crystal is ZnO in the space group P6_3mc, relaxed in r²SCAN+rVV10, with a 7×7×4 mesh of k-points."}, "known_errors": ["This sort missed our check against whether acetylacetone etches oxide powders continuously, a little or not at all, which tests only an order. Over 9 cases, the energy of an atom's whole removal from one flat face in r²SCAN+rVV10 put 7 of 20 like pairs (35%) in the measured order, where the mark was 75% and chance gives 50%. So these energies alone don't tell which oxides an acid etches. No other acid was tested. Split afterwards, 4 of 6 pairs of one valence were right, but only 3 of the other 14. The likely reason is that these energies lack the entropy of the gas that is used up, and so favour a metal that takes more ligands.", "A search with twice the effort and another seed led DFT to a form of one of the changed surfaces over 0.1 eV lower in 11 of 46 repeated cases (by up to 1.33 eV). Those repeats were made without any deeper search. On halides, slabs with 1.5 to 2.1 times the atoms changed 12 cases' energies by 0.076 eV on average (2.1% of their mean size), and by at most 0.22. VASP, on the same structures and where it found the same total moments, changed 26 cases' energies by 0.035 eV on average (1.3% of their mean size), and by at most 0.18. A finer k-mesh changed 24 cases' energies by 0.007 eV on average (0.2% of their mean size), and by at most 0.08.", "With two or more ligands on the atom, one search alone can miss a far lower form. ", "Molecules and crystals passed our check of the changes between like cases, against measured or tabulated enthalpies, which include the vibrations that these energies lack. r²SCAN+rVV10's mean errors, with their shares of the enthalpies' mean size, were 0.17 eV (5%) for 19 sublimations of halides, 0.10 eV (9%) for 13 gaseous dimers and adducts, 0.31 eV (33%) for 9 gas reactions that each exchange two to four F for Cl (half of it from InF₃ alone) and 0.33 eV (35%) for 4 reactions that form gaseous acetylacetonates. In the first two groups its values mostly lie above the enthalpies. On r²SCAN+rVV10's structures the four shares were 4, 8, 50 and 52% in HSE06-D3(BJ); 11, 10, 39 and 46% in rev-vdW-DF2; 43, 42, 41 and 53% in RPBE; 4, 5, 35 and 24% in ωB97M-V.", "Energies are electronic ones, extrapolated to no smearing, with no zero-point, thermal or entropy terms and no spin–orbit coupling. They hold for this slab and coverage, and the slab's size wasn't varied for this case.", "These are differences between minima. No barrier was calculated, nor any decomposition of the ligands, and each gas is the one written molecule, though some would condense or form larger ones."], "values": [{"quantity": "energy to take up the last ligand from its acid", "definition": "[the surface with 1 SCH₃ on its Zn atom and 1 H on its O atoms] + CH₃SH → [the surface with 2 SCH₃ on its Zn atom and 2 H on its O atoms]", "eV": {"r²SCAN+rVV10": -1.82, "HSE06-D3(BJ)": -1.89, "rev-vdW-DF2": -1.68, "RPBE": -1.22, "ωB97M-V": -1.84}, "agreement": "The 4 methods with dispersion agree on the sign, and span 0.21 eV, or 12% of r²SCAN+rVV10's value. RPBE, without dispersion, has the same sign as r²SCAN+rVV10."}, {"quantity": "energy for the atom to leave with its ligands", "definition": "[the surface with 2 SCH₃ on its Zn atom and 2 H on its O atoms] → [the surface without its Zn atom and with 2 H in its place] + Zn(SCH₃)₂", "eV": {"r²SCAN+rVV10": 3.65, "HSE06-D3(BJ)": 3.72, "rev-vdW-DF2": 3.14, "RPBE": 1.8, "ωB97M-V": 3.63}, "agreement": "The 4 methods with dispersion agree on the sign, and span 0.58 eV, or 16% of r²SCAN+rVV10's value. RPBE, without dispersion, has the same sign as r²SCAN+rVV10."}, {"quantity": "energy of the whole removal from this site", "definition": "[the starting surface] + 2 CH₃SH → [the surface without its Zn atom and with 2 H in its place] + Zn(SCH₃)₂", "eV": {"r²SCAN+rVV10": -0.2, "HSE06-D3(BJ)": -0.26, "rev-vdW-DF2": -0.41, "RPBE": -0.74, "ωB97M-V": -0.24}, "agreement": "The 4 methods with dispersion agree on the sign, and span 0.21 eV, or 105% of r²SCAN+rVV10's value. RPBE, without dispersion, has the same sign as r²SCAN+rVV10."}, {"quantity": "energy of the whole removal from the bulk crystal", "definition": "[one Zn atom's share of the bulk crystal] + 2 CH₃SH → Zn(SCH₃)₂ + H₂O", "eV": {"r²SCAN+rVV10": 1.04, "HSE06-D3(BJ)": 0.9, "rev-vdW-DF2": 0.69, "RPBE": 0.01, "ωB97M-V": 1.02}, "agreement": "The 4 methods with dispersion agree on the sign, and span 0.35 eV, or 34% of r²SCAN+rVV10's value."}], "notes": ["In the search for the surface with 2 SCH₃ on its Zn atom and 2 H on its O atoms, the learned potential met a form 0.19 eV below its own lowest, in which a ligand was no longer bonded to the reacting atom, and which DFT didn't calculate. That form was passed over, so the state may be metastable.", "With 2 SCH₃, the Zn atom has moved 4.1 Å from its site, and is already partly removed."], "states": {"about": "All of these are r²SCAN+rVV10's, unless a key names another method. An atom's number is its place in the cell, and a bonded neighbour is any atom within about 1.3 times the sum of the covalent radii. A slab's gap and edges are those of the whole thin slab at its k-points, surface states and underside included, so they aren't the material's own. Where a molecule has no bound empty level, its LUMO is a state of its box. The dipole is the whole cell's, and is positive where its positive end is on top. Numbers differ from state to state. Positions are those of the reacting atom, its ligands and their bonded neighbours, or of the atoms around a vacancy, with the vacuum along +z.", "each": [{"state": "the starting surface", "formula": "Zn₆₄O₆₄", "bonded_neighbours_Å": {"Zn115": "O123 1.84, O107 1.91, O110 1.91"}, "bonds_that_tie_it_to_the_surface_Å": {"Zn115": [1.84, 1.91, 1.91]}, "bader_charges_e": {"Zn115": 1.25}, "gap_eV": {"r²SCAN+rVV10": 1.26, "HSE06-D3(BJ)": 2.55}, "band_edges_from_the_vacuum_eV": {"r²SCAN+rVV10": {"highest_filled": -5.91, "lowest_empty": -4.65}, "HSE06-D3(BJ)": {"highest_filled": -6.72, "lowest_empty": -4.17}}, "dipole_e_Å": -0.02, "positions_Å": "O107 -3.77 9.94 14.35; O110 -5.47 7.20 14.35; Zn115 -3.92 8.13 14.97; O123 -2.39 7.18 15.32"}, {"state": "the surface with 1 SCH₃ on its Zn atom and 1 H on its O atoms", "formula": "Zn₆₄CH₄SO₆₄", "other_starts_relaxed_by_dft_lie_higher_by_eV": [0.06, 0.06, 0.42], "bonded_neighbours_Å": {"Zn115": "O107 1.95, O110 1.96, O123 2.11, S129 2.32", "H134": "O123 0.97"}, "bonds_that_tie_it_to_the_surface_Å": {"Zn115": [1.95, 1.96, 2.11]}, "ligands'_bonds_to_metal_atoms_Å": ["SCH₃: S129–Zn115 2.32, S129–Zn118 2.40"], "rise_from_its_starting_place_Å": 0.43, "bader_charges_e": {"Zn115": 1.2, "S129": -0.5, "sum over the ligands": -0.42}, "gap_eV": {"r²SCAN+rVV10": 1.29, "HSE06-D3(BJ)": 2.46}, "dipole_e_Å": 0.16}, {"state": "the surface with 2 SCH₃ on its Zn atom and 2 H on its O atoms", "formula": "Zn₆₄C₂H₈S₂O₆₄", "other_starts_relaxed_by_dft_lie_higher_by_eV": [0.16, 0.31, 0.44, 0.44], "bonded_neighbours_Å": {"Zn115": "O127 2.04, O128 2.09, S131 2.28, S136 2.31", "H129": "O123 0.96", "H130": "O110 0.98"}, "bonds_that_tie_it_to_the_surface_Å": {"Zn115": [2.04, 2.09]}, "ligands'_bonds_to_metal_atoms_Å": ["SCH₃: S131–Zn115 2.28, S131–Zn118 2.33", "SCH₃: S136–Zn115 2.31, S136–Zn119 2.36"], "rise_from_its_starting_place_Å": 1.77, "bader_charges_e": {"Zn115": 1.08, "S131": -0.45, "S136": -0.47, "sum over the ligands": -0.83}, "gap_eV": {"r²SCAN+rVV10": 1.31, "HSE06-D3(BJ)": 2.61}, "band_edges_from_the_vacuum_eV": {"r²SCAN+rVV10": {"highest_filled": -5.44, "lowest_empty": -4.12}, "HSE06-D3(BJ)": {"highest_filled": -6.31, "lowest_empty": -3.7}}, "dipole_e_Å": 0.34, "positions_Å": "O110 -5.38 7.30 14.26; Zn115 -7.66 8.28 16.74; Zn118 -5.75 5.58 15.46; Zn119 -10.18 8.31 15.33; O123 -1.96 6.92 15.40; O127 -8.48 7.28 15.17; O128 -6.95 9.76 15.44; H129 -2.45 7.25 16.16; H130 -4.74 7.99 14.55; S131 -6.18 6.70 17.46; C132 -4.58 7.58 17.67; H133 -3.81 6.82 17.79; H134 -4.64 8.18 18.57; H135 -4.37 8.22 16.81; S136 -9.73 8.88 17.57; C137 -9.77 10.71 17.64; H138 -9.90 11.00 18.68; H139 -8.82 11.14 17.30; H140 -10.59 11.11 17.05"}, {"state": "CH₃SH", "formula": "CH₄S", "bonded_neighbours_Å": {"H1": "S2 1.34"}, "bader_charges_e": {"H1": -0.06, "S2": 0.02}}, {"state": "the surface without its Zn atom and with 2 H in its place", "formula": "Zn₆₃H₂O₆₄", "other_starts_relaxed_by_dft_lie_higher_by_eV": [0.09, 0.2], "bonded_neighbours_Å": {"H128": "O122 0.96", "H129": "O110 0.98", "O107": "Zn115 1.88, Zn104 1.93, Zn83 1.93", "O110": "H129 0.98, Zn117 1.96, Zn103 2.04, Zn86 2.06", "O122": "H128 0.96, Zn102 1.93, Zn99 1.94"}, "gap_eV": {"r²SCAN+rVV10": 1.29, "HSE06-D3(BJ)": 2.58}, "dipole_e_Å": 0.09, "positions_Å": "O107 -3.80 9.80 14.37; O110 -5.43 7.28 14.33; O122 -2.07 6.98 15.39; H128 -2.56 7.30 16.15; H129 -4.73 7.89 14.66"}, {"state": "Zn(SCH₃)₂", "formula": "ZnC₂H₆S₂", "bonded_neighbours_Å": {"Zn1": "S2 2.13, S7 2.13"}, "bader_charges_e": {"Zn1": 0.81, "S2": -0.44, "S7": -0.44}, "homo_lumo_gap_eV": {"r²SCAN+rVV10": 4.57, "HSE06-D3(BJ)": 5.18}, "positions_Å": "Zn1 8.43 9.51 6.89; S2 6.74 10.80 6.94; C3 7.20 11.97 8.28; H4 6.42 12.72 8.30; H5 7.24 11.47 9.24; H6 8.15 12.46 8.07; S7 10.12 8.22 6.78; C8 9.74 6.97 8.06; H9 10.57 6.27 8.05; H10 9.68 7.42 9.05; H11 8.82 6.43 7.84"}, {"state": "H₂O", "formula": "H₂O", "bonded_neighbours_Å": {"H1": "O2 0.96"}, "bader_charges_e": {"H1": 0.57, "O2": -1.14}}]}, "run_times": ["r²SCAN+rVV10 relaxation in our DFT code, with the learned potential PET-MAD choosing the steps, 16 runs (128 to 140 atoms): 30 to 136 s each on 16 vCPUs (AMD EPYC, Intel Xeon).", "r²SCAN+rVV10 single point in our DFT code, with a search for lower electronic states, 16 runs (128 to 140 atoms): 63 to 200 s each on 16 vCPUs (AMD EPYC, AMD EPYC 9755, Intel Xeon, Intel Xeon 6975P-C).", "search for low forms with the learned potential PET-MAD and D3(BJ), 6 runs (129 to 140 atoms): 1,396 to 3,017 s each on 16 vCPUs (AMD EPYC, Intel Xeon).", "search for low forms with the learned potential PET-MAD and D3(BJ), 3 runs (128 to 129 atoms): 1,437 to 2,413 s each on 32 vCPUs (AMD EPYC).", "rev-vdW-DF2 single point in our DFT code, with a search for lower electronic states, 5 runs (128 to 140 atoms): 40 to 170 s each on 16 vCPUs (AMD EPYC, Intel Xeon).", "RPBE single point in our DFT code, with a search for lower electronic states, 5 runs (128 to 140 atoms): 31 to 106 s each on 16 vCPUs (AMD EPYC, Intel Xeon).", "HSE06-D3(BJ) single point in our DFT code, with a search for lower electronic states, 2 runs (128 to 129 atoms): 13 to 17 s each on one H200.", "ωB97M-V single point in our DFT code, with a search for lower electronic states, 3 runs (128 to 140 atoms): 30 to 35 s each on one H100.", "HSE06-D3(BJ) single point in our DFT code, with a search for lower electronic states, 3 runs (129 to 140 atoms): 19 to 26 s each on one H100.", "search for a molecule's low forms with the learned potential OrbMol-v2, 3 runs (3 to 11 atoms): 8 to 20 s each on 8 vCPUs (AMD EPYC, Intel Xeon).", "r²SCAN+rVV10 relaxation of a molecule in our DFT code, with the learned potential OrbMol-v2 choosing the steps, 3 runs (3 to 11 atoms): 14 to 35 s each on 16 vCPUs (AMD EPYC, Intel Xeon).", "r²SCAN+rVV10 single point of a molecule in our DFT code, with a search for lower electronic states, 3 runs (3 to 11 atoms): 32 to 182 s each on 8 vCPUs (AMD EPYC, Intel Xeon).", "rev-vdW-DF2 single point of a molecule in our DFT code, with a search for lower electronic states, 3 runs (3 to 11 atoms): 18 to 118 s each on 8 vCPUs (AMD EPYC, Intel Xeon).", "RPBE single point of a molecule in our DFT code, with a search for lower electronic states, 3 runs (3 to 11 atoms): 11 to 58 s each on 8 vCPUs (AMD EPYC, Intel Xeon).", "HSE06-D3(BJ) single point of a molecule in our DFT code, with a search for lower electronic states, 2 runs (3 to 6 atoms): 20 to 25 s each on 8 vCPUs (AMD EPYC).", "ωB97M-V single point of a molecule in our DFT code, with a search for lower electronic states, 2 runs (3 to 6 atoms): 66 to 85 s each on 8 vCPUs (AMD EPYC).", "ωB97M-V single point in our DFT code, with a search for lower electronic states, 2 runs (129 atoms): 30 to 35 s each on one H200.", "HSE06-D3(BJ) single point of a molecule in our DFT code, with a search for lower electronic states (11 atoms): 12 s on one H100.", "ωB97M-V single point of a molecule in our DFT code, with a search for lower electronic states (11 atoms): 30 s on one H100.", "r²SCAN+rVV10 single point of the bulk crystal in our DFT code, with a search for lower electronic states (4 atoms): 4 s on 16 vCPUs (AMD EPYC).", "rev-vdW-DF2 single point of the bulk crystal in our DFT code, with a search for lower electronic states (4 atoms): 4 s on 16 vCPUs (AMD EPYC).", "RPBE single point of the bulk crystal in our DFT code, with a search for lower electronic states (4 atoms): 4 s on 16 vCPUs (AMD EPYC).", "HSE06-D3(BJ) single point of the bulk crystal in our DFT code, with a search for lower electronic states (4 atoms): 14 s on one H200.", "ωB97M-V single point of the bulk crystal in our DFT code, with a search for lower electronic states (4 atoms): 14 s on one H100."]}